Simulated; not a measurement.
{"formula": "La2NiO4", "space_group": "P4_2/ncm", "property": "altermagnetism and spin splitting", "method": {"name": "r²SCAN+U (U = 2.4 eV on Ni)", "program": "dft", "known_error": "Its classing of a given order agreed with a second analysis for all 137 antiferromagnets in our tests, and r²SCAN overstated the largest splitting by 40% in the one metal that we set against photoemission (Yang et al., arXiv:2405.12575)."}, "notes": ["In the calculated order, spins are opposed in all of the Ni–Ni pairs at 3.92 Å and in none at 5.55 Å. The real crystal's pattern can be another.", "A mean splitting is over a k-mesh with points where symmetry allows no splitting, which in our tests made it typically 5% too low, and can hide most of a small one.", "The remaining notes are on the crystal's structure and ground state.", "In our tests on oxides of divalent Mn or Ni, the gap in r²SCAN with a U was mostly too narrow, by up to 1.8 eV.", "r²SCAN+U can choose the wrong magnetic order, or give one to a crystal that really has none."], "structure": {"origin_choice": 2, "cell": {"a": 5.549, "c": 12.436}, "sites": [["La", "8i", 0.0103, 0.0103, 0.1366], ["Ni", "4c", 0, 0, 0.5], ["O", "4a", 0.75, 0.25, 0], ["O", "4e", 0.25, 0.25, 0.4802], ["O", "8i", 0.0392, 0.0392, 0.6778]], "relaxed_in": "r²SCAN+U (U = 2.4 eV on Ni)", "starting_structure": "a measured one from the Crystallography Open Database"}, "values": {"is_altermagnet": true, "largest_spin_moment_within_a_sphere_μB": 1.61, "wave_type": "d", "mean_splitting_in_the_top_1_eV_of_filled_states_eV": 0.005, "mean_splitting_in_the_bottom_1_eV_of_empty_states_eV": 0.006, "largest_splitting_in_those_filled_states_eV": 0.062, "is_clearly_below_other_sorts_of_order": false, "best_other_order_less_best_altermagnet_meV_per_magnetic_atom": 0.0}, "measured": ["Measured: ordered moment 1.7 μB (for Ni, roughly)."], "ground_state": {"method": "r²SCAN+U", "program": "dft", "energy_above_hull_meV_per_atom": 10, "magnetic_order": "antiferromagnetic"}, "notes_on_the_results": {"notes": ["It is an altermagnet, of d-wave type. No translation or inversion takes one spin's atoms to the other's, but a twofold rotation does. So the two spins' bands are split, with a sign that changes across two surfaces through Γ. Of the orders that were searched, the best that isn't an altermagnet lies 49 meV per Ni higher. That compares the best order of each sort on the structure and k-points of the search's rougher runs, and so leaves out what each gains by relaxing. Some planes of its magnetic atoms lie 6.2 Å apart, and with the spins reversed in every other period across those it would be no altermagnet. With no atom moved, that order lies within 0.5 meV per Ni of it, which is too close to rank. The energy that is given for the best other order counts that one too.", "The splittings leave out spin–orbit coupling, and are between each band and the same band of the other spin at its k-point. The largest splitting found in the top 1 eV of the filled states is 0.062 eV, between −1.05 and −0.99 eV from the valence top, at a point near k = (0.25, 0, 0.33). Bands are paired in order of energy, which understates a splitting where they cross. Here k is in the reciprocal axes of the conventional cell."]}, "run_times": {"this_property": ["r²SCAN+U single point, 2 runs (spin-polarised): 28 s (28 atoms, 36 k-points) and 83 s (56 atoms, 18 k-points) on 16 vCPUs (AMD EPYC)."]}}